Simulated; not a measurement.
{"formula": "MnAsTe4", "space_group": "P2/m", "property": "orbital make-up of the electronic states", "method": {"name": "r²SCAN+rVV10, with Löwdin's projections of the states", "program": "our DFT code", "known_error": "In our tests on 61 crystals, our DFT code and VASP agreed within 0.05 eV on a centre and 1 point on a share nine times in ten, but another choice of orbitals often changes a share by 10 to 60% of itself, and typically moves a centre by 0.1 eV, or by 0.3 for an early metal's d and 0.7 for a metal's p."}, "notes": ["Our DFT code projects the states on free atoms' orbitals, made orthogonal by Löwdin's method, and our own script averages over energy, so counts and shares are approximate.", "A shell's centre is the mean energy of the middle 80% of its filled states, over all its element's atoms, and its marks are the means around their 10% and 90% points. Its count includes its share of the bonds, so a formally empty shell has one too.", "Energies are from the Fermi level, and states are counted down to −12 eV, or −17 for As 4s, As 4p, Te 5s and Te 5p. A shell may have gaps between its marks, so its centre is a mean and needn't be a level. Weight in a distant band can pull a mark far out, and the centre too.", "Densities of states are of both spins, and are converged to about 5%, except beside narrow peaks and in dips. Those at the Fermi level are averaged over about 0.1 eV, so beside a steep edge they take in its tail.", "The rest of the states lies in shells that aren't named, such as most elements' outer s, or in no orbital, as between the atoms. Most metals' empty p shells aren't projected on, so their neighbours' counts and shares take in part of that weight.", "These states are calculated without spin–orbit coupling, which would split Te 5p.", "The remaining notes are on the crystal's structure and ground state.", "r²SCAN+rVV10 can give a metal moments that are too large, or that the real one lacks, and can choose the wrong order."], "caution": "The crystal's structure or ground state is in some doubt; see the notes after the results.", "structure": {"cell": {"a": 6.755, "b": 3.811, "c": 6.9, "beta": 110.78}, "sites": [["Mn", "1a", 0, 0, 0], ["As", "1f", 0, 0.5, 0.5], ["Te", "2m", 0.2608, 0, 0.7808], ["Te", "2n", 0.2481, 0.5, 0.2434]], "relaxed_in": "r²SCAN+rVV10", "starting_structure": "a calculated one from the Alexandria database"}, "values": {"filled_shells": {"Mn 3d": {"electrons_per_atom": 5.5, "centre_eV": -3.23, "lower_mark_eV": -4.4, "upper_mark_eV": -1.6}, "As 4s": {"electrons_per_atom": 1.9, "centre_eV": -10.86, "lower_mark_eV": -13.7, "upper_mark_eV": -3.8}, "As 4p": {"electrons_per_atom": 3.1, "centre_eV": -4.33, "lower_mark_eV": -10.2, "upper_mark_eV": -1.6}, "Te 5s": {"electrons_per_atom": 1.9, "centre_eV": -11.05, "lower_mark_eV": -12.7, "upper_mark_eV": -7.1}, "Te 5p": {"electrons_per_atom": 4.2, "centre_eV": -2.67, "lower_mark_eV": -5.4, "upper_mark_eV": -0.6}}, "states_at_the_fermi_level_per_eV_per_atom": 0.53, "mean_states_per_eV_per_atom_in_ranges_from_the_fermi_level": {"−1.5 to 0 eV": 0.63, "−0.3 to 0 eV": 0.63, "0 to 0.3 eV": 0.44, "0 to 1.5 eV": 0.48}, "shares_at_the_fermi_level_percent": {"Te 5p": 80, "Mn 3d": 8, "As 4s": 4, "As 4p": 3, "Te 5s": 1, "the rest": 3}, "states_at_the_fermi_level_per_eV_per_atom_of_its_element": {"Mn 3d": 0.26, "As 4s": 0.14, "As 4p": 0.1, "Te 5s": 0.01, "Te 5p": 0.64}}, "ground_state": {"method": "r²SCAN+rVV10", "program": "our DFT code", "energy_above_hull_meV_per_atom": 62, "magnetic_order": "ferromagnetic", "kind_of_order_is_decided_in_this_method": false}, "notes_on_the_results": {"notes": ["Within 1.5 eV of the Fermi level the density of states, per eV and atom and averaged over about 0.1 eV, is highest (1.00) at +1.25 eV. Within 1.5 eV of the Fermi level it is lowest (0.25) at +0.70 eV.", "The remaining notes are on the crystal's structure and ground state.", "The magnetic order is undecided, since the lowest states are too close to rank with confidence."]}, "run_times": {"this_property": ["Our DFT code, r²SCAN+rVV10 single point with density of states (6 atoms, 324 k-points, 1,870-point k-mesh for the density of states, spin-polarised): 59 s on 16 vCPUs (AMD EPYC)."]}}